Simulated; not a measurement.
{"formula": "MnP2O7", "space_group": "P-1", "property": "electronic permittivity and Born charges", "method": {"name": "HSE06 perturbation theory, with the ions held, on the structure from r²SCAN+U (U = 1.7 eV on Mn), in its magnetic order", "program": "dft", "known_error": "In our tests of HSE06 on 15 magnetic insulators, beside four in which it gave no value or didn't finish, the electronic permittivity was typically 6% from the measured one, and no crystal's mean error was much over 10%, except in two compounds of Eu, whose values were 20 and 51% too high."}, "notes": ["The indices and the reflectance, at normal incidence, hold well below the gap and above the vibrations, and the polarisability is by Clausius and Mossotti's relation. A single permittivity is a mean over directions, and the single index and the reflectance follow from the mean electronic permittivity. The principal indices are listed lowest first, and the birefringence is their spread.", "Tensors have x along a and y in the plane of a and b, and a Born tensor is that of the atom at its site's listed position, with a row for each direction of the field. An element's sites are numbered in the structure's order.", "The structure's stability wasn't tested in HSE06.", "The remaining notes are on the crystal's structure and ground state.", "In our tests on oxides, the gap in r²SCAN with a U missed measured ones by 0.5 eV on average, and was about as often too wide as too narrow.", "r²SCAN+U can choose the wrong magnetic order, or give one to a crystal that really has none."], "values": {"electronic_permittivity": 3.64, "refractive_index": 1.91, "principal_refractive_indices": [1.824, 1.907, 1.99], "birefringence": 0.166, "reflectance_below_the_gap": 0.098, "electronic_polarisability_Å3_per_formula_unit": 13.2, "electronic_permittivity_tensor": [[3.83, -0.21, -0.09], [-0.21, 3.42, 0.06], [-0.09, 0.06, 3.68]], "born_charges_e": [{"site": "Mn1", "mean": 4.93, "tensor": [[5.15, 0.21, -0.43], [-0.75, 5.11, -0.1], [0.56, -0.01, 4.53]]}, {"site": "Mn2", "mean": 4.55, "tensor": [[5.19, -0.46, 0.47], [-0.45, 3.3, 0.1], [-0.76, 0.6, 5.16]]}, {"site": "P1", "mean": 4.72, "tensor": [[4.91, -0.83, -0.48], [0.62, 4.63, -1.02], [0.31, -1.37, 4.62]]}, {"site": "P2", "mean": 4.65, "tensor": [[5.3, -0.62, 0.15], [0.06, 4.09, 1.91], [-0.53, 1.4, 4.55]]}, {"site": "O1", "mean": -2.15, "tensor": [[-1.11, 0.58, -0.36], [0.09, -3.01, 1.75], [-0.19, 1.92, -2.34]]}, {"site": "O2", "mean": -1.86, "tensor": [[-2.51, -0.42, 1.28], [-0.63, -1.07, 0.56], [1.12, 0.43, -1.99]]}, {"site": "O3", "mean": -1.91, "tensor": [[-1.53, -0.69, -0.07], [-0.81, -2.69, -0.42], [-0.21, -0.56, -1.5]]}, {"site": "O4", "mean": -2.08, "tensor": [[-2.9, 1.3, 0.83], [1.27, -1.81, -0.72], [1.25, -1.01, -1.52]]}, {"site": "O5", "mean": -2.1, "tensor": [[-3.17, 0.91, -1.17], [0.67, -1.16, 0.52], [-1.5, 0.71, -1.99]]}, {"site": "O6", "mean": -2.0, "tensor": [[-2.76, -0.79, -1.17], [-1.2, -1.56, -1.05], [-1.0, -0.61, -1.67]]}, {"site": "O7", "mean": -2.02, "tensor": [[-1.41, 0.66, 0.96], [0.52, -1.63, -1.54], [0.85, -1.2, -3.0]]}]}, "structure": {"cell": {"a": 4.684, "b": 6.744, "c": 7.778, "alpha": 91.31, "beta": 92.82, "gamma": 105.45}, "sites": [["Mn", "1a", 0, 0, 0], ["Mn", "1h", 0.5, 0.5, 0.5], ["P", "2i", 0.0229, 0.6378, 0.2616], ["P", "2i", 0.3886, 0.7544, 0.8109], ["O", "2i", 0.1231, 0.8289, 0.1579], ["O", "2i", 0.1452, 0.3331, 0.5816], ["O", "2i", 0.1929, 0.534, 0.864], ["O", "2i", 0.2045, 0.9081, 0.8236], ["O", "2i", 0.2954, 0.5626, 0.3047], ["O", "2i", 0.3448, 0.2093, 0.0618], ["O", "2i", 0.4548, 0.7344, 0.622]], "relaxed_in": "r²SCAN+U (U = 1.7 eV on Mn)", "starting_structure": "a calculated one from the Materials Project"}, "ground_state": {"method": "r²SCAN+U", "program": "dft", "energy_above_hull_meV_per_atom": 0, "magnetic_order": "antiferromagnetic"}, "run_times": {"this_property": ["HSE06 single point (40 atoms, 12 k-points, spin-polarised): 42 s on 16 vCPUs (AMD EPYC).", "HSE06 DFPT permittivity and Born charges with their ground state (40 atoms, 12 k-points, further k-points of its own for the field's response, spin-polarised): 7.4 min on 32 vCPUs (AMD EPYC).", "Together these used 4.1 vCPU-hours."]}}